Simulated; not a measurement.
{"formula": "Pd2HfIn", "space_group": "P4/mmm", "property": "relaxed structure and formation energy", "method": {"name": "r²SCAN", "program": "dft", "known_error": "On alloys and other crystals with few anions or none in our tests, it missed measured formation enthalpies by 0.05 eV per atom and volumes by 1.5% on average. Its competing phases and elements may have used any of our builds. Put on one zero, their energies agreed within 0.13 meV per atom in nine of ten, but about one magnetic run in fifty ended in another state."}, "notes": ["A learned potential took the relaxation's first steps, and DFT finished it. No distortion of lower symmetry was looked for, except any that an order of spins or orbitals brings, so the crystal may be unstable against one.", "The values with spin–orbit coupling rest on a further run, with no atom moved. All the others leave it out.", "The hull is built from a list of measured and predicted phases of these elements, in the same method. Most of those were relaxed by a learned potential and then loosely by DFT, which in a few left the potential's cell as it was.", "In our tests the cohesive energies of 22 transition metals missed by 0.4 eV per atom on average, and a compound carries its elements' errors in proportion.", "The states at the Fermi level are averaged over about 0.1 eV.", "The formation energy is relative to fcc Pd (ferromagnetic in r²SCAN, unlike the real metal; the moments lower that metal by about 10 meV per Pd atom), hcp Hf and tetragonal In."], "values": {"formation_energy_eV_per_atom": -0.673, "energy_above_hull_meV_per_atom": 60, "cohesive_energy_eV_per_atom": 4.91, "band_gap_eV": 0.0, "states_at_fermi_level_per_eV_per_atom": 0.48, "unenhanced_sommerfeld_coefficient_mJ_per_K2_per_mol_of_atoms": 1.14, "density_g_per_cm3": 11.61, "volume_Å3_per_atom": 18.1, "magnetic_order": "none", "formation_energy_with_spin_orbit_eV_per_atom": -0.673, "band_gap_with_spin_orbit_eV": 0.0, "states_at_fermi_level_with_spin_orbit_per_eV_per_atom": 0.48, "dimensions_of_bonding": 3, "is_polar": false, "nearest_neighbours_Å": {"Pd–Hf": 2.79, "Pd–In": 2.95}, "neighbours": {"Pd": "4 Hf at 2.79 Å, 6 Pd (1 at 2.92, 4 at 3.37 and 1 at 3.47 Å) and 4 In at 2.95 Å", "Hf": "8 Pd at 2.79 Å, 2 In at 3.19 Å and 4 Hf at 3.37 Å", "In": "8 Pd at 2.95 Å, 2 Hf at 3.19 Å and 4 In at 3.37 Å"}, "lowest_mixture_of_other_formulas": [{"formula": "Hf2Pd2In", "space_group": "P4_2/mnm", "share_of_atoms": 0.446, "formation_energy_eV_per_atom": -0.685, "structure_is_from": "the Materials Project"}, {"formula": "HfPd3", "space_group": "P6_3/mmc", "share_of_atoms": 0.286, "formation_energy_eV_per_atom": -0.881, "structure_is_from": "the Materials Project"}, {"formula": "Pd2In3", "space_group": "P-3m1", "share_of_atoms": 0.268, "formation_energy_eV_per_atom": -0.556, "structure_is_from": "the Materials Project"}], "energy_above_that_mixture_meV_per_atom": 34}, "measured": ["Measured on Pd2HfIn (Heusler, Fm-3m): band gap 0 eV (a metal, no gap)."], "structure": {"cell": {"a": 3.369, "c": 6.382}, "sites": [["Pd", "2g", 0, 0, 0.2285], ["Hf", "1c", 0.5, 0.5, 0], ["In", "1d", 0.5, 0.5, 0.5]], "relaxed_in": "r²SCAN", "before_relaxation": {"source": "a calculated one from the Alexandria database", "space_group": "P4/mmm", "cell": {"a": 3.384, "c": 6.471}, "sites": [["Pd", "2g", 0, 0, 0.226], ["Hf", "1c", 0.5, 0.5, 0], ["In", "1d", 0.5, 0.5, 0.5]]}}, "notes_on_the_results": {"notes": ["The crystal lies 60 meV per atom above another structure of this formula, one from the Materials Project in space group Fm-3m. That structure has a formation energy of −0.733 eV per atom and 17.5 Å³ per atom, and is listed with 4 atoms in its primitive cell. On its own mesh of k-points, that structure's gap is zero in r²SCAN.", "No lower state came from starting with parallel or opposed spins."]}, "run_times": {"relaxation_and_ground_state": ["The learned potential PET-MAD, first guess at the structure, which DFT may not use (4 atoms): 10 s on 4 vCPUs (Intel Xeon).", "r²SCAN single point, 11 runs: from 5 s (4 atoms, 432 k-points, light settings) to 33 s (8 atoms, 256 k-points, spin-polarised, light settings) on 4 vCPUs (Intel Xeon), summing to 2.7 min.", "r²SCAN relaxation (4 atoms, 512 k-points, 5 steps): 22 s on 4 vCPUs (Intel Xeon).", "r²SCAN relaxation (4 atoms, 2,744 k-points, 5 steps): 8 s on 16 vCPUs (AMD EPYC).", "r²SCAN single point with band energies (4 atoms, 576 k-points, bands at 269 k-points): 21 s on 4 vCPUs (Intel Xeon).", "r²SCAN single point with density of states (4 atoms, 2,000 k-points): 21 s on 4 vCPUs (Intel Xeon).", "r²SCAN+SOC single point with density of states (4 atoms, 2,000 k-points): 20 s on 16 vCPUs (Intel Xeon).", "Together these used 23 vCPU-minutes."]}}